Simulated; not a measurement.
{"formula": "Mg4In3Al", "space_group": "P4/mmm", "property": "Bader charges", "method": {"name": "r²SCAN, with Bader's analysis of the density", "program": "our DFT code", "known_error": "In our tests on over 100 crystals, our DFT code's and VASP's mean charges of an element differed by 0.01 e in the median, and by about 0.3 e at most, in perchlorates, where our DFT code's match a calculation with all the electrons."}, "notes": ["A Bader charge is not an oxidation state: in a salt it's usually smaller, and in an alloy it also counts how the atoms share the space.", "Our own script averages the atoms' charges, and gives any maximum of the density on a bond between two like atoms of a non-metal or metalloid to those atoms.", "Electrons between the atoms, as in an electride, count as an atom's unless the density has a maximum there."], "values": {"mean_charges_e": {"Mg": 1.47, "In": -1.46, "Al": -1.48}, "mean_basin_volumes_Å3": {"Mg": 7.6, "In": 37.3, "Al": 33.4}}, "structure": {"cell": {"a": 3.659, "c": 13.12}, "sites": [["Mg", "2g", 0, 0, 0.1297], ["Mg", "2g", 0, 0, 0.3853], ["In", "1c", 0.5, 0.5, 0], ["In", "2h", 0.5, 0.5, 0.2599], ["Al", "1d", 0.5, 0.5, 0.5]], "relaxed_in": "r²SCAN", "starting_structure": "a calculated one from the Alexandria database"}, "ground_state": {"method": "r²SCAN", "program": "our DFT code", "energy_above_hull_meV_per_atom": 66, "magnetic_order": "none"}, "run_times": {"this_property": ["Our DFT code, r²SCAN single point with Bader charges (8 atoms, 484 k-points): 10 s on 4 vCPUs (AMD EPYC)."]}}